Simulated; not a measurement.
{"formula": "Ba2Ag4SbAs3", "space_group": "P-4m2", "property": "orbital make-up of the electronic states", "method": {"name": "r²SCAN, with Löwdin's projections of the states", "program": "our DFT code", "known_error": "In our tests on 61 crystals, our DFT code and VASP agreed within 0.05 eV on a centre and 1 point on a share nine times in ten, but another choice of orbitals often changes a share by 10 to 60% of itself, and typically moves a centre by 0.1 eV, or by 0.3 for an early metal's d and 0.7 for a metal's p."}, "notes": ["Our DFT code projects the states on free atoms' orbitals, made orthogonal by Löwdin's method, and our own script averages over energy, so counts and shares are approximate.", "A shell's centre is the mean energy of the middle 80% of its filled states, over all its element's atoms, and its marks are the means around their 10% and 90% points. Its count includes its share of the bonds, so a formally empty shell has one too.", "Energies are from the Fermi level, and states are counted down to −12 eV, or −17 for Ba 5p, Sb 5s, Sb 5p, As 4s and As 4p. A shell may have gaps between its marks, so its centre is a mean and needn't be a level. Weight in a distant band can pull a mark far out, and the centre too.", "Densities of states are of both spins, and are converged to about 5%, except beside narrow peaks and in dips. Those at the Fermi level are averaged over about 0.1 eV, so beside a steep edge they take in its tail.", "The rest of the states lies in shells that aren't named, such as most elements' outer s, or in no orbital, as between the atoms. Most metals' empty p shells aren't projected on, so their neighbours' counts and shares take in part of that weight.", "The empty d shell of Ba is projected on for the shares, and not for the counts.", "The d shell of Ba is wide enough to take in part of the neighbours' states, so its weight at the Fermi level can be too high.", "These states are calculated without spin–orbit coupling, which would split Ba 5p and Sb 5p."], "values": {"filled_shells": {"Ba 5p": {"electrons_per_atom": 6.0, "centre_eV": -13.57, "lower_mark_eV": -13.7, "upper_mark_eV": -13.0}, "Ag 4d": {"electrons_per_atom": 9.8, "centre_eV": -4.73, "lower_mark_eV": -5.5, "upper_mark_eV": -3.4}, "Sb 5s": {"electrons_per_atom": 1.8, "centre_eV": -9.26, "lower_mark_eV": -11.1, "upper_mark_eV": -3.2}, "Sb 5p": {"electrons_per_atom": 3.7, "centre_eV": -2.98, "lower_mark_eV": -6.4, "upper_mark_eV": -0.6}, "As 4s": {"electrons_per_atom": 1.8, "centre_eV": -10.62, "lower_mark_eV": -11.7, "upper_mark_eV": -5.9}, "As 4p": {"electrons_per_atom": 4.3, "centre_eV": -2.5, "lower_mark_eV": -5.4, "upper_mark_eV": -0.5}}, "states_at_the_fermi_level_per_eV_per_atom": 0.31, "mean_states_per_eV_per_atom_in_ranges_from_the_fermi_level": {"−1.5 to 0 eV": 0.53, "−0.3 to 0 eV": 0.4, "0 to 0.3 eV": 0.25, "0 to 1.5 eV": 0.15}, "shares_at_the_fermi_level_percent": {"As 4p": 51, "Sb 5p": 16, "Ag 4d": 13, "Ba 5d": 12, "As 4s": 2, "Sb 5s": 1, "the rest": 5}, "states_at_the_fermi_level_per_eV_per_atom_of_its_element": {"Ba 5d": 0.18, "Ag 4d": 0.1, "Sb 5s": 0.043, "Sb 5p": 0.51, "As 4s": 0.02, "As 4p": 0.53}}, "structure": {"cell": {"a": 4.631, "c": 11.355}, "sites": [["Ba", "2g", 0, 0.5, 0.2362], ["Ag", "1a", 0, 0, 0], ["Ag", "1b", 0.5, 0.5, 0], ["Ag", "2g", 0, 0.5, 0.6393], ["Sb", "1c", 0.5, 0.5, 0.5], ["As", "1d", 0, 0, 0.5], ["As", "2g", 0, 0.5, 0.8685]], "relaxed_in": "r²SCAN", "starting_structure": "a calculated one from the Alexandria database"}, "ground_state": {"method": "r²SCAN", "program": "our DFT code", "energy_above_hull_meV_per_atom": 37, "magnetic_order": "none"}, "notes_on_the_results": {"notes": ["Within 1.5 eV of the Fermi level the density of states, per eV and atom and averaged over about 0.1 eV, is highest (0.73) at the lower end of that range. Within 1.5 eV of the Fermi level it is lowest (0.098) at +0.85 eV."]}, "run_times": {"this_property": ["Our DFT code, r²SCAN single point with density of states, 2 runs (10 atoms, 192 k-points, 1,176-point k-mesh for the density of states): 39 to 40 s each on 16 vCPUs (AMD EPYC).", "Of these, the runs added for the analysis of the shells (methods run: r²SCAN) used 11 vCPU-minutes.", "Of these, the runs added for the analysis of the Fermi level (methods run: r²SCAN) used 10 vCPU-minutes.", "A calculation may also rest on runs that weren't added for it."]}}